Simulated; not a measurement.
{"formula": "Ta3AsSe3", "space_group": "P6_3/m", "property": "relaxed structure and formation energy", "method": {"name": "r²SCAN", "program": "dft", "known_error": "On compounds other than oxides and halides in our tests, it missed measured formation enthalpies by 0.06 eV per atom and volumes by 1.6% on average. Its competing phases and elements may have used any of our builds. Put on one zero, their energies agreed within 0.13 meV per atom in nine of ten, but about one magnetic run in fifty ended in another state."}, "notes": ["A learned potential took the relaxation's first steps, and DFT finished it. No distortion of lower symmetry was looked for, except any that an order of spins or orbitals brings, so the crystal may be unstable against one.", "The values with spin–orbit coupling rest on a further run, with no atom moved. All the others leave it out.", "The hull is built from a list of measured and predicted phases of these elements, in the same method. Most of those were relaxed by a learned potential and then loosely by DFT, which in a few left the potential's cell as it was.", "In our tests the cohesive energies of 22 transition metals missed by 0.4 eV per atom on average, and a compound carries its elements' errors in proportion.", "The states at the Fermi level are averaged over about 0.1 eV.", "Our list of phases has no other structure of this formula, so none was compared."], "values": {"formation_energy_eV_per_atom": -0.812, "energy_above_hull_meV_per_atom": 0, "cohesive_energy_eV_per_atom": 5.71, "band_gap_eV": 0.0, "states_at_fermi_level_per_eV_per_atom": 0.35, "unenhanced_sommerfeld_coefficient_mJ_per_K2_per_mol_of_atoms": 0.82, "density_g_per_cm3": 9.47, "volume_Å3_per_atom": 21.41, "magnetic_order": "none", "formation_energy_with_spin_orbit_eV_per_atom": -0.811, "band_gap_with_spin_orbit_eV": 0.0, "states_at_fermi_level_with_spin_orbit_per_eV_per_atom": 0.31, "dimensions_of_bonding": 3, "is_polar": false, "nearest_neighbours_Å": {"Ta–Se": 2.6, "Ta–As": 2.64}, "neighbours": {"Ta": "4 Se (1 at 2.60, 2 at 2.61 and 1 at 2.79 Å), 2 As at 2.64 Å and 6 Ta (2 at 2.94 and 4 at 3.45 Å) [TaSe₄As₂ octahedron, angles 81 to 111°]", "As": "6 Ta at 2.64 Å", "Se": "4 Ta (1 at 2.60, 2 at 2.61 and 1 at 2.79 Å)"}, "lowest_mixture_of_other_formulas": [{"formula": "Ta7Se12", "space_group": "C2/m", "share_of_atoms": 0.679, "formation_energy_eV_per_atom": -0.907, "structure_is_by_analogy": true}, {"formula": "Ta5As4", "space_group": "I4/m", "share_of_atoms": 0.321, "formation_energy_eV_per_atom": -0.597, "structure_is_from": "the Materials Project"}], "energy_above_that_mixture_meV_per_atom": -5}, "structure": {"cell": {"a": 10.011, "c": 3.453}, "sites": [["Ta", "6h", 0.4939, 0.116, 0.25], ["As", "2c", "1/3", "2/3", 0.25], ["Se", "6h", 0.3382, 0.2815, 0.25]], "relaxed_in": "r²SCAN", "before_relaxation": {"source": "a guess, made by putting other elements into another crystal's structure, and relaxing or resizing it with learned potentials", "space_group": "P6_3/m", "cell": {"a": 9.937, "c": 3.483}, "sites": [["Ta", "6h", 0.4898, 0.1109, 0.25], ["As", "2c", "1/3", "2/3", 0.25], ["Se", "6h", 0.3362, 0.2785, 0.25]]}}, "notes_on_the_results": {"notes": ["Through its 2 As and 4 Se, Ta shares faces with 2 Ta, edges with 4 Ta, and corners with 8 Ta (Ta–Se/As–Ta 126 to 136°).", "The formation energy is relative to bcc Ta, black As (not its usual form) and trigonal Se.", "The relaxed crystal is itself among the listed phases, one built by analogy with a form of Nb₃AsTe₃.", "No lower state came from starting with parallel or opposed spins. The first, coarse run had moments, which died in the relaxation."]}, "run_times": {"relaxation_and_ground_state": ["The learned potential PET-MAD, first guess at the structure, which DFT may not use (14 atoms): 13 s on 4 vCPUs (AMD EPYC).", "r²SCAN single point, 2 runs (14 atoms): 9 s (160 k-points, light settings) and 17 s (63 k-points, spin-polarised) on 4 vCPUs (AMD EPYC).", "r²SCAN single point, 9 runs: from 7 s (14 atoms, 160 k-points, spin-polarised, light settings) to 39 s (28 atoms, 80 k-points, spin-polarised, light settings) on 16 vCPUs (AMD EPYC), summing to 2.5 min.", "r²SCAN relaxation, 3 runs (14 atoms): from 13 s (350 k-points, 4 steps) to 28 s (176 k-points, spin-polarised, 6 steps) on 16 vCPUs (AMD EPYC), summing to 60 s.", "r²SCAN single point with band energies (14 atoms, 192 k-points, bands at 122 k-points): 17 s on 16 vCPUs (AMD EPYC).", "r²SCAN single point with density of states (14 atoms, 81 k-points, 648-point k-mesh for the density of states): 11 s on 16 vCPUs (AMD EPYC).", "r²SCAN+SOC single point with density of states (14 atoms, 81 k-points, 648-point k-mesh for the density of states): 38 s on 16 vCPUs (AMD EPYC).", "Together these used 76 vCPU-minutes."]}}